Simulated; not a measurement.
{"formula": "Na3HoCl6", "space_group": "P2_1/c", "property": "orbital make-up of the electronic states", "method": {"name": "r²SCAN+rVV10, with Löwdin's projections of the states", "program": "our DFT code", "known_error": "In our tests on 61 crystals, our DFT code and VASP agreed within 0.05 eV on a centre and 1 point on a share nine times in ten, but another choice of orbitals often changes a share by 10 to 60% of itself, and typically moves a centre by 0.1 eV, or by 0.3 for an early metal's d and 0.7 for a metal's p."}, "notes": ["Our DFT code projects the states on free atoms' orbitals, made orthogonal by Löwdin's method, and our own script averages over energy, so counts and shares are approximate.", "A shell's centre is the mean energy of the middle 80% of its filled states, over all its element's atoms, and its marks are the means around their 10% and 90% points. Its count includes its share of the bonds, so a formally empty shell has one too.", "Energies are from the valence-band top, and states are counted down to −17 eV. A shell may have gaps between its marks, so its centre is a mean and needn't be a level. Weight in a distant band can pull a mark far out, and the centre too.", "The shares of the highest filled and the lowest empty state are means over any states that are degenerate with them. Those within 0.3 eV can differ, since a flatter band nearby can outweigh that state.", "The rest of the states lies in shells that aren't named, such as most elements' outer s, or in no orbital, as between the atoms. Most metals' empty p shells aren't projected on, so their neighbours' counts and shares take in part of that weight.", "The d shell of Ho is wide enough to take in part of the neighbours' states, so its weight in the filled states can be too high.", "The remaining notes are on the crystal's structure and ground state.", "Ho is calculated as trivalent, with its 4f electrons held in the core, so their moment and levels are left out. Its PAW file is pslibrary's, regenerated with an added f projector that was set by agreement with VASP.", "The gap in r²SCAN+rVV10 is usually too narrow, but the 4f levels that are left out, above all Pr's and Tb's, can really lie inside a wide gap, and make the real one narrower still."], "caution": "The crystal's structure or ground state is in some doubt; see the notes after the results.", "values": {"filled_shells": {"Ho 5d": {"electrons_per_atom": 1.7, "centre_eV": null, "lower_mark_eV": null, "upper_mark_eV": -1.0}, "Cl 3p": {"electrons_per_atom": 5.6, "centre_eV": -1.08, "lower_mark_eV": -2.1, "upper_mark_eV": -0.2}}, "shares_within_0.3_eV_of_the_valence_band_top_percent": {"Cl 3p": 99, "the rest": 1}, "shares_within_0.3_eV_of_the_conduction_band_bottom_percent": {"Ho 5d": 80, "Cl 3p": 10, "the rest": 10}, "shares_of_the_highest_filled_state_percent": {"Cl 3p": 99, "the rest": 1}, "shares_of_the_lowest_empty_state_percent": {"Ho 5d": 78, "Cl 3p": 8, "the rest": 14}}, "structure": {"cell": {"a": 6.688, "b": 7.215, "c": 11.913, "beta": 122.94}, "sites": [["Na", "2a", 0, 0, 0], ["Na", "4e", 0.2079, 0.0884, 0.7422], ["Ho", "2d", 0.5, 0, 0.5], ["Cl", "4e", 0.1129, 0.1799, 0.4316], ["Cl", "4e", 0.2529, 0.8074, 0.921], ["Cl", "4e", 0.4052, 0.0614, 0.2583]], "relaxed_in": "r²SCAN+rVV10", "starting_structure": "a measured one from the Crystallography Open Database"}, "ground_state": {"method": "r²SCAN+rVV10", "program": "our DFT code", "energy_above_hull_meV_per_atom": 4, "magnetic_order_without_4f_moments": "none"}, "notes_on_the_results": {"notes": ["Part of Ho 5d lies far down, among the s bands, which pull its lower mark down to −13.2 eV, and can pull its centre too, which comes out at −3.36 eV, so neither is given as a value.", "The remaining notes are on the crystal's structure and ground state.", "Its volume ends 5% smaller than in the measured structure from which it began, which is beyond the usual error."]}, "run_times": {"this_property": ["Our DFT code, r²SCAN+rVV10 single point with density of states (20 atoms, 48 k-points, 432-point k-mesh for the density of states): 55 s on 16 vCPUs (AMD EPYC)."]}}